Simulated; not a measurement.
{"material": "amorphous Be₀.₈Al₀.₂O₁.₁ on InGaAs₂", "family": "amorphous insulators on silicon, germanium and other cubic channels", "design": {"channel": "InGaAs2", "host": "Be", "guest": "Al", "share": 0.2, "nitrogen": 0}, "what": "one periodic stack of amorphous Be₀.₈Al₀.₂O₁.₁ and InGaAs₂(001), with two interfaces", "formula": "Al18Be72Ga24In24As40O111", "method": "A stack is periodic, with two abrupt interfaces on InGaAs₂(001), and has no native oxide, interlayer, hydrogen or fixed charge. Both of the channel's faces end in Ga and In. The insulator has just enough extra anions to take the electrons of the faces' cut bonds. The channel is an unstrained, ordered cell of eight atoms, and not a random alloy. The insulator was melted and quenched between the faces by the learned potential PET-MAD, with every mass set to 25 u, under restraints that keep the channel whole, its back bonds free of anions, the anions apart and the film unpolarised. Then r²SCAN relaxed it for up to about eight steps at one k-point, with the channel's inner planes held, and lined up the two sides by the potentials at their atoms. The insulator's edges are medians over 6 cells of the glass alone, which PET-MAD quenched and r²SCAN relaxed. They are from PBE0 with 1/ε∞ of exact exchange, in one snapshot of PET-MAD's zero-point and 300 K vibrations. The channel's edges are HSE06's at r²SCAN's lattice, with the valence edge raised as spin–orbit coupling raises r²SCAN's. The code is our DFT code, but for the channel's lattice and spin–orbit shift and the glass's ε∞, which are VASP's.", "check_against_measurements": {"summary": "This method failed its check, against internal photoemission from one group on 12 channels and photoemission from seven groups on silicon. Between channels, a change in the insulator's conduction edge over the channel's valence edge was 0.68 eV off (root mean square), where 0.5 was allowed and predicting no change gives 0.70. A change of insulator was 0.69 eV off for electrons, against 0.64, and 0.87 for holes, against 0.92. Without silica, both were about twice as far off as predicting no change. Against internal photoemission, the conduction edges of insulators other than silica lay 0.5 eV too low on silicon, on average, and 0.5 eV too high on germanium. Barriers for holes were 0.7 eV too high on average, and Al₂O₃'s and HfO₂'s on silicon 0.9 to 2.3 eV too high. Nine of the alloy channels weren't compared, SiGe among them. The channel's gap, which the barrier for electrons subtracts, is unchecked, as are the density, the permittivity and the bonds.", "properties": {}}, "caveats": ["The potential feels no long-range field, and it sets where the ions near the interface end up, and so the interface's dipole. Melting eight pairs again in r²SCAN moved their mean barriers by up to 0.7 eV, and the standard errors leave that out.", "A stack has a gap if r²SCAN gives it over 0.3 eV at its one k-point. The others are averaged in, and the mean is unsound if they are the majority.", "By our own rule, a cell is partly crystallised if its cations' strongest Bragg peak is over half a perfect crystal's. Glassy ones have 0.15 to 0.4 of it, and some lie between.", "The hybrid's gaps of these glasses can miss those of real films by about 2 eV either way. Silica's is 9.9 eV against a measured 8.9 (Afanas'ev and Stesmans, 2000)."], "this_stack": {"electron_barrier_ev": 4.075, "hole_barrier_ev": 3.406, "r2scan_gap_at_one_k_point_ev": 1.407}, "mean_of_all_stacks": {"electron_barrier_ev": 3.796, "hole_barrier_ev": 3.685, "percent_with_a_gap": 100.0}, "partly_crystallised": false, "strongest_bragg_peak_of_the_cations": 0.137, "mean_atom_of_the_channel_faces": {"bonds_to_insulator_anions": 2.188, "bonds_to_insulator_cations": 0.375, "bonds_along_the_face": 0.0, "share_with_under_four_bonds": 0.062}, "largest_force_left_ev_angstrom": 0.115, "quench_ps": 14.4, "structure_from_learned_potential": {"lattice_angstrom": [[11.782, 0.0, 0.0], [0.0, 11.782, 0.0], [0.0, 0.0, 30.922]], "sites_fractional": [["Ga", 0.0092, 0.9009, 0.496], ["In", 0.2782, 0.2787, 0.4732], ["Ga", 0.9958, 0.4946, 0.4774], ["In", 0.2818, 0.7815, 0.4858], ["Ga", 0.4935, 0.0229, 0.4752], ["In", 0.7314, 0.2145, 0.4659], ["Ga", 0.4918, 0.4937, 0.4712], ["In", 0.7424, 0.7509, 0.4693], ["As", 0.1093, 0.371, 0.4315], ["As", 0.3824, 0.1355, 0.4235], ["As", 0.1215, 0.8644, 0.431], ["As", 0.392, 0.6427, 0.43], ["As", 0.6154, 0.3739, 0.4269], ["As", 0.8987, 0.1088, 0.4325], ["As", 0.6084, 0.8848, 0.4284], ["As", 0.8862, 0.6218, 0.4282], ["Ga", 0.9903, 0.2426, 0.3823], ["In", 0.2459, 0.0011, 0.3815], ["Ga", 0.0019, 0.749, 0.3808], ["In", 0.2521, 0.507, 0.3842], ["Ga", 0.5012, 0.2534, 0.378], ["In", 0.7551, 0.0045, 0.3817], ["Ga", 0.5032, 0.7554, 0.3799], ["In", 0.7499, 0.4989, 0.38], ["As", 0.1151, 0.125, 0.3334], ["As", 0.385, 0.375, 0.3334], ["As", 0.1151, 0.625, 0.3334], ["As", 0.385, 0.875, 0.3334], ["As", 0.6151, 0.125, 0.3334], ["As", 0.885, 0.375, 0.3334], ["As", 0.6151, 0.625, 0.3334], ["As", 0.885, 0.875, 0.3334], ["Ga", 0.0, 0.0, 0.2858], ["In", 0.25, 0.25, 0.2858], ["Ga", 0.0, 0.5, 0.2858], ["In", 0.25, 0.75, 0.2858], ["Ga", 0.5, 0.0, 0.2858], ["In", 0.75, 0.25, 0.2858], ["Ga", 0.5, 0.5, 0.2858], ["In", 0.75, 0.75, 0.2858], ["As", 0.1151, 0.375, 0.2381], ["As", 0.385, 0.125, 0.2381], ["As", 0.1151, 0.875, 0.2381], ["As", 0.385, 0.625, 0.2381], ["As", 0.6151, 0.375, 0.2381], ["As", 0.885, 0.125, 0.2381], ["As", 0.6151, 0.875, 0.2381], ["As", 0.885, 0.625, 0.2381], ["Ga", 0.0, 0.25, 0.1905], ["In", 0.25, 0.0, 0.1905], ["Ga", 0.0, 0.75, 0.1905], ["In", 0.25, 0.5, 0.1905], ["Ga", 0.5, 0.25, 0.1905], ["In", 0.75, 0.0, 0.1905], ["Ga", 0.5, 0.75, 0.1905], ["In", 0.75, 0.5, 0.1905], ["As", 0.1151, 0.125, 0.1429], ["As", 0.385, 0.375, 0.1429], ["As", 0.1151, 0.625, 0.1429], ["As", 0.385, 0.875, 0.1429], ["As", 0.6151, 0.125, 0.1429], ["As", 0.885, 0.375, 0.1429], ["As", 0.6151, 0.625, 0.1429], ["As", 0.885, 0.875, 0.1429], ["Ga", 0.996, 0.0093, 0.0974], ["In", 0.2507, 0.2511, 0.0933], ["Ga", 0.9974, 0.5013, 0.0995], ["In", 0.254, 0.7487, 0.0976], ["Ga", 0.501, 0.0044, 0.0953], ["In", 0.7449, 0.2524, 0.0926], ["Ga", 0.4925, 0.505, 0.0964], ["In", 0.7394, 0.7642, 0.0966], ["As", 0.1216, 0.3992, 0.0505], ["As", 0.3809, 0.1231, 0.0399], ["As", 0.1189, 0.8855, 0.055], ["As", 0.397, 0.641, 0.0471], ["As", 0.6072, 0.3874, 0.0464], ["As", 0.8979, 0.1381, 0.0451], ["As", 0.6427, 0.9199, 0.0495], ["As", 0.8789, 0.626, 0.0573], ["Ga", 0.9827, 0.3073, 0.0059], ["In", 0.2743, 0.9487, 0.9993], ["Ga", 0.9951, 0.7548, 0.0171], ["In", 0.2168, 0.5597, 0.0055], ["Ga", 0.5023, 0.2575, 0.9992], ["In", 0.8405, 0.0051, 0.9819], ["Ga", 0.5324, 0.7827, 0.0121], ["In", 0.7321, 0.5406, 0.0046], ["O", 0.5316, 0.4417, 0.6176], ["O", 0.3317, 0.0647, 0.6638], ["O", 0.6279, 0.5017, 0.8097], ["O", 0.9196, 0.1622, 0.7055], ["Be", 0.6308, 0.6057, 0.5544], ["Al", 0.4341, 0.6193, 0.7217], ["Be", 0.209, 0.9644, 0.7429], ["Be", 0.6174, 0.4896, 0.7575], ["Be", 0.4562, 0.3898, 0.9219], ["Be", 0.4213, 0.9102, 0.6116], ["Al", 0.1216, 0.576, 0.8699], ["O", 0.3179, 0.5933, 0.777], ["O", 0.1524, 0.6513, 0.5929], ["O", 0.3407, 0.9465, 0.7372], ["Be", 0.7803, 0.4042, 0.5387], ["Be", 0.8525, 0.9644, 0.7739], ["O", 0.1771, 0.8928, 0.9445], ["O", 0.5626, 0.9272, 0.7335], ["Be", 0.49, 0.5742, 0.6254], ["O", 0.8205, 0.9344, 0.6841], ["Be", 0.5654, 0.4243, 0.5638], ["O", 0.3597, 0.8377, 0.5779], ["Be", 0.6441, 0.9589, 0.9039], ["O", 0.5156, 0.527, 0.5319], ["O", 0.5939, 0.1279, 0.4976], ["O", 0.4843, 0.4887, 0.7409], ["O", 0.6319, 0.3136, 0.8663], ["O", 0.897, 0.1115, 0.5975], ["O", 0.6713, 0.8033, 0.6615], ["O", 0.7405, 0.2859, 0.5268], ["O", 0.4415, 0.1749, 0.8625], ["Be", 0.41, 0.1314, 0.631], ["O", 0.6437, 0.1392, 0.7172], ["Be", 0.9515, 0.5653, 0.5484], ["O", 0.0375, 0.2403, 0.8755], ["O", 0.1194, 0.4521, 0.9049], ["O", 0.8767, 0.8265, 0.9888], ["Al", 0.2045, 0.1274, 0.6793], ["Be", 0.9422, 0.2129, 0.9218], ["Be", 0.6427, 0.1531, 0.6673], ["Be", 0.8997, 0.9925, 0.5776], ["O", 0.0763, 0.9286, 0.8644], ["Be", 0.79, 0.4154, 0.7487], ["Be", 0.4936, 0.1277, 0.8183], ["Be", 0.1952, 0.5613, 0.5552], ["Be", 0.3622, 0.0464, 0.8556], ["Be", 0.8087, 0.5373, 0.692], ["Be", 0.3559, 0.6574, 0.8736], ["O", 0.386, 0.9322, 0.5032], ["O", 0.8098, 0.6556, 0.8043], ["O", 0.2193, 0.2733, 0.821], ["O", 0.6313, 0.0016, 0.6468], ["Al", 0.5805, 0.3552, 0.8123], ["Al", 0.2307, 0.6083, 0.6431], ["O", 0.7341, 0.5666, 0.6522], ["Be", 0.1198, 0.9373, 0.6505], ["O", 0.2705, 0.5646, 0.8691], ["O", 0.3084, 0.6797, 0.6911], ["O", 0.3856, 0.703, 0.92], ["O", 0.8679, 0.8379, 0.5052], ["Al", 0.0279, 0.1387, 0.7479], ["O", 0.7479, 0.964, 0.8656], ["O", 0.0282, 0.7462, 0.8207], ["O", 0.0366, 0.2656, 0.9526], ["Be", 0.2221, 0.1386, 0.5584], ["O", 0.0877, 0.862, 0.6125], ["Be", 0.145, 0.1811, 0.8446], ["O", 0.901, 0.4178, 0.7783], ["O", 0.4281, 0.3811, 0.8116], ["O", 0.2542, 0.4078, 0.7522], ["Be", 0.754, 0.7958, 0.9701], ["O", 0.8584, 0.3943, 0.9946], ["O", 0.8946, 0.7867, 0.8796], ["O", 0.6748, 0.3484, 0.7597], ["O", 0.1248, 0.8094, 0.529], ["O", 0.6593, 0.7105, 0.9841], ["O", 0.8434, 0.8605, 0.8029], ["O", 0.004, 0.9819, 0.5467], ["Be", 0.8108, 0.3952, 0.9485], ["Be", 0.6322, 0.2273, 0.752], ["O", 0.4376, 0.863, 0.659], ["Al", 0.028, 0.1756, 0.6134], ["Be", 0.5774, 0.0713, 0.6069], ["O", 0.5099, 0.511, 0.9251], ["Be", 0.3578, 0.5023, 0.5348], ["O", 0.2226, 0.0089, 0.5611], ["Be", 0.3432, 0.9558, 0.5515], ["Be", 0.6335, 0.5498, 0.9122], ["Be", 0.961, 0.1884, 0.8401], ["Be", 0.0877, 0.9842, 0.8183], ["Be", 0.7612, 0.8218, 0.6986], ["Be", 0.6505, 0.0274, 0.7416], ["O", 0.5291, 0.2938, 0.5588], ["Be", 0.7304, 0.5648, 0.8344], ["O", 0.5125, 0.6424, 0.6728], ["O", 0.2189, 0.4644, 0.6532], ["O", 0.5587, 0.8585, 0.8949], ["O", 0.6364, 0.8193, 0.8106], ["O", 0.7286, 0.5363, 0.736], ["O", 0.5642, 0.206, 0.7932], ["Al", 0.1714, 0.3898, 0.7015], ["O", 0.3461, 0.9417, 0.8904], ["Be", 0.5571, 0.21, 0.896], ["Be", 0.4073, 0.6812, 0.7941], ["O", 0.75, 0.221, 0.6474], ["Be", 0.4113, 0.7271, 0.6578], ["Be", 0.1356, 0.7613, 0.9405], ["O", 0.8968, 0.6373, 0.7122], ["Be", 0.934, 0.4867, 0.8168], ["Be", 0.7521, 0.7699, 0.7898], ["O", 0.8912, 0.4694, 0.5243], ["O", 0.7387, 0.9, 0.9384], ["Be", 0.5696, 0.9019, 0.6749], ["Al", 0.4266, 0.8459, 0.9204], ["O", 0.8308, 0.1997, 0.844], ["O", 0.2619, 0.4506, 0.569], ["Be", 0.7241, 0.9283, 0.8173], ["Be", 0.4083, 0.5829, 0.9385], ["Be", 0.0269, 0.63, 0.7093], ["Al", 0.5759, 0.747, 0.8556], ["O", 0.0762, 0.572, 0.5255], ["O", 0.4484, 0.0307, 0.5934], ["Be", 0.6318, 0.2035, 0.542], ["Be", 0.6657, 0.5126, 0.6155], ["O", 0.9513, 0.0021, 0.7481], ["Be", 0.0299, 0.7992, 0.8681], ["O", 0.4356, 0.0154, 0.8105], ["Be", 0.1879, 0.7536, 0.7025], ["O", 0.105, 0.7101, 0.897], ["O", 0.8342, 0.4734, 0.8517], ["O", 0.4841, 0.7244, 0.7576], ["Be", 0.4427, 0.9644, 0.7637], ["Be", 0.5008, 0.3049, 0.6165], ["O", 0.0439, 0.1189, 0.8103], ["Al", 0.1966, 0.9643, 0.8936], ["O", 0.1936, 0.8872, 0.6892], ["O", 0.3061, 0.5119, 0.9531], ["O", 0.3682, 0.6426, 0.6167], ["Be", 0.1825, 0.3164, 0.7768], ["Be", 0.075, 0.3328, 0.9107], ["O", 0.5318, 0.1895, 0.6408], ["O", 0.1656, 0.0918, 0.7322], ["Al", 0.8733, 0.2756, 0.6717], ["Be", 0.095, 0.7923, 0.7831], ["O", 0.7118, 0.6995, 0.5342], ["Al", 0.3507, 0.297, 0.8478], ["O", 0.1256, 0.7022, 0.7468], ["Be", 0.259, 0.4653, 0.9072], ["O", 0.3664, 0.2639, 0.6079], ["Be", 0.7425, 0.9179, 0.6393], ["O", 0.3058, 0.6367, 0.5339], ["Be", 0.7746, 0.1588, 0.604], ["Be", 0.3355, 0.9412, 0.6871], ["O", 0.1495, 0.2261, 0.5845], ["O", 0.5137, 0.2786, 0.9416], ["O", 0.4287, 0.871, 0.9771], ["Al", 0.1659, 0.5609, 0.77], ["O", 0.0938, 0.0668, 0.6474], ["O", 0.1457, 0.9125, 0.7833], ["O", 0.9416, 0.685, 0.5691], ["O", 0.0758, 0.5013, 0.7243], ["O", 0.0725, 0.5271, 0.8176], ["Be", 0.5909, 0.8047, 0.757], ["O", 0.672, 0.1194, 0.5777], ["O", 0.4355, 0.7092, 0.8404], ["O", 0.8137, 0.895, 0.5934], ["Be", 0.89, 0.0317, 0.7048], ["Be", 0.0734, 0.6999, 0.55], ["O", 0.634, 0.1004, 0.9059], ["Al", 0.2331, 0.3412, 0.613], ["O", 0.2069, 0.2711, 0.6696], ["O", 0.7289, 0.494, 0.94], ["Be", 0.0808, 0.7371, 0.6227], ["Al", 0.8269, 0.7803, 0.5568], ["Be", 0.6431, 0.6722, 0.6501], ["O", 0.6606, 0.6357, 0.8751], ["O", 0.9834, 0.3014, 0.6364], ["O", 0.7214, 0.7629, 0.7408], ["Al", 0.7819, 0.3389, 0.8655], ["O", 0.3428, 0.3634, 0.8977], ["O", 0.8661, 0.4009, 0.7031], ["O", 0.0739, 0.2954, 0.7468], ["Be", 0.8976, 0.753, 0.8281], ["O", 0.5935, 0.6374, 0.6017], ["Be", 0.3438, 0.7105, 0.5741], ["Be", 0.9775, 0.4038, 0.7387], ["O", 0.3607, 0.4263, 0.4922], ["O", 0.1032, 0.6821, 0.6681], ["Be", 0.1186, 0.9227, 0.5662], ["Be", 0.8145, 0.8735, 0.8945], ["Al", 0.7739, 0.1066, 0.8842], ["Be", 0.404, 0.2516, 0.5588], ["O", 0.6966, 0.4745, 0.5671], ["O", 0.8369, 0.3014, 0.9165], ["O", 0.3166, 0.1954, 0.53], ["Be", 0.8012, 0.6414, 0.7486], ["O", 0.2276, 0.0914, 0.8649], ["O", 0.7321, 0.0164, 0.7797], ["Be", 0.3811, 0.4548, 0.7721], ["O", 0.8843, 0.0899, 0.9233], ["O", 0.1125, 0.6935, 0.9832]]}, "structure_after_r2scan": {"lattice_angstrom": [[11.782, 0.0, 0.0], [0.0, 11.782, 0.0], [0.0, 0.0, 30.922]], "sites_fractional": [["Ga", 0.0081, 0.8805, 0.4963], ["In", 0.275, 0.2599, 0.4716], ["Ga", 0.9914, 0.4799, 0.4755], ["In", 0.2811, 0.7661, 0.4874], ["Ga", 0.492, 0.0077, 0.4734], ["In", 0.729, 0.2016, 0.4641], ["Ga", 0.4918, 0.4795, 0.4722], ["In", 0.7399, 0.7366, 0.4685], ["As", 0.1098, 0.3604, 0.4304], ["As", 0.3843, 0.1246, 0.4216], ["As", 0.1223, 0.8537, 0.4313], ["As", 0.3929, 0.6324, 0.4312], ["As", 0.615, 0.3645, 0.4261], ["As", 0.9019, 0.1045, 0.4315], ["As", 0.6093, 0.8741, 0.4276], ["As", 0.8873, 0.6141, 0.4271], ["Ga", 0.9877, 0.2396, 0.3812], ["In", 0.2407, 0.9947, 0.3818], ["Ga", 0.0001, 0.7466, 0.3808], ["In", 0.2495, 0.5026, 0.3849], ["Ga", 0.4987, 0.2495, 0.3775], ["In", 0.7539, 0.0008, 0.3822], ["Ga", 0.4996, 0.7496, 0.38], ["In", 0.7467, 0.4946, 0.38], ["As", 0.1151, 0.125, 0.3334], ["As", 0.385, 0.375, 0.3334], ["As", 0.1151, 0.625, 0.3334], ["As", 0.385, 0.875, 0.3334], ["As", 0.6151, 0.125, 0.3334], ["As", 0.885, 0.375, 0.3334], ["As", 0.6151, 0.625, 0.3334], ["As", 0.885, 0.875, 0.3334], ["Ga", 0.0, 0.0, 0.2858], ["In", 0.25, 0.25, 0.2858], ["Ga", 0.0, 0.5, 0.2858], ["In", 0.25, 0.75, 0.2858], ["Ga", 0.5, 0.0, 0.2858], ["In", 0.75, 0.25, 0.2858], ["Ga", 0.5, 0.5, 0.2858], ["In", 0.75, 0.75, 0.2858], ["As", 0.1151, 0.375, 0.2381], ["As", 0.385, 0.125, 0.2381], ["As", 0.1151, 0.875, 0.2381], ["As", 0.385, 0.625, 0.2381], ["As", 0.6151, 0.375, 0.2381], ["As", 0.885, 0.125, 0.2381], ["As", 0.6151, 0.875, 0.2381], ["As", 0.885, 0.625, 0.2381], ["Ga", 0.0, 0.25, 0.1905], ["In", 0.25, 0.0, 0.1905], ["Ga", 0.0, 0.75, 0.1905], ["In", 0.25, 0.5, 0.1905], ["Ga", 0.5, 0.25, 0.1905], ["In", 0.75, 0.0, 0.1905], ["Ga", 0.5, 0.75, 0.1905], ["In", 0.75, 0.5, 0.1905], ["As", 0.1151, 0.125, 0.1429], ["As", 0.385, 0.375, 0.1429], ["As", 0.1151, 0.625, 0.1429], ["As", 0.385, 0.875, 0.1429], ["As", 0.6151, 0.125, 0.1429], ["As", 0.885, 0.375, 0.1429], ["As", 0.6151, 0.625, 0.1429], ["As", 0.885, 0.875, 0.1429], ["Ga", 0.998, 0.0066, 0.0967], ["In", 0.255, 0.2453, 0.0929], ["Ga", 0.0009, 0.497, 0.0989], ["In", 0.2553, 0.747, 0.0971], ["Ga", 0.5029, 0.0016, 0.0943], ["In", 0.7468, 0.2498, 0.092], ["Ga", 0.4943, 0.5016, 0.0957], ["In", 0.7428, 0.7609, 0.0962], ["As", 0.1221, 0.3888, 0.0502], ["As", 0.3791, 0.1107, 0.0388], ["As", 0.1161, 0.8784, 0.0536], ["As", 0.396, 0.6346, 0.0462], ["As", 0.6047, 0.3792, 0.0451], ["As", 0.8957, 0.1301, 0.0442], ["As", 0.6434, 0.9127, 0.0475], ["As", 0.8769, 0.6166, 0.0572], ["Ga", 0.9848, 0.2948, 0.0048], ["In", 0.2734, 0.9326, 0.9976], ["Ga", 0.9956, 0.7415, 0.0167], ["In", 0.2189, 0.5446, 0.0043], ["Ga", 0.5017, 0.2436, 0.9986], ["In", 0.8342, 0.9882, 0.9826], ["Ga", 0.5338, 0.7711, 0.0107], ["In", 0.7338, 0.5262, 0.0033], ["O", 0.5265, 0.4151, 0.6155], ["O", 0.3297, 0.0354, 0.6623], ["O", 0.6267, 0.472, 0.8088], ["O", 0.9153, 0.1345, 0.7046], ["Be", 0.6307, 0.5848, 0.5529], ["Al", 0.4325, 0.59, 0.7211], ["Be", 0.2084, 0.9372, 0.7433], ["Be", 0.6157, 0.4603, 0.7567], ["Be", 0.4548, 0.366, 0.9205], ["Be", 0.4213, 0.8792, 0.6092], ["Al", 0.1207, 0.553, 0.8686], ["O", 0.3191, 0.5654, 0.7753], ["O", 0.1463, 0.6247, 0.5927], ["O", 0.3389, 0.9176, 0.736], ["Be", 0.7807, 0.3798, 0.5385], ["Be", 0.854, 0.9348, 0.7715], ["O", 0.1766, 0.8718, 0.9433], ["O", 0.5602, 0.8998, 0.7319], ["Be", 0.4883, 0.5463, 0.6239], ["O", 0.8159, 0.9072, 0.6829], ["Be", 0.5675, 0.4002, 0.5621], ["O", 0.3635, 0.8079, 0.5736], ["Be", 0.643, 0.9346, 0.9027], ["O", 0.5326, 0.5073, 0.5291], ["O", 0.594, 0.1114, 0.4951], ["O", 0.484, 0.4591, 0.7395], ["O", 0.6306, 0.2877, 0.8662], ["O", 0.8929, 0.0873, 0.5975], ["O", 0.6695, 0.7726, 0.6606], ["O", 0.7403, 0.262, 0.5261], ["O", 0.4385, 0.1475, 0.8615], ["Be", 0.4067, 0.1023, 0.6293], ["O", 0.6388, 0.1133, 0.7155], ["Be", 0.945, 0.5447, 0.5467], ["O", 0.0379, 0.2156, 0.8743], ["O", 0.1191, 0.4285, 0.9034], ["O", 0.8781, 0.8116, 0.9871], ["Al", 0.2033, 0.0984, 0.6786], ["Be", 0.9396, 0.1919, 0.9227], ["Be", 0.6374, 0.1418, 0.6669], ["Be", 0.8981, 0.968, 0.578], ["O", 0.0724, 0.9019, 0.8635], ["Be", 0.7886, 0.3869, 0.7483], ["Be", 0.4938, 0.0991, 0.8182], ["Be", 0.1828, 0.5372, 0.5553], ["Be", 0.3589, 0.0181, 0.8533], ["Be", 0.8065, 0.509, 0.6916], ["Be", 0.3556, 0.6349, 0.873], ["O", 0.3857, 0.9171, 0.5016], ["O", 0.8076, 0.6291, 0.8032], ["O", 0.2175, 0.2465, 0.8195], ["O", 0.6246, 0.9664, 0.643], ["Al", 0.5802, 0.326, 0.812], ["Al", 0.2275, 0.5799, 0.6425], ["O", 0.7319, 0.5387, 0.6522], ["Be", 0.1175, 0.9091, 0.65], ["O", 0.2697, 0.5427, 0.8681], ["O", 0.3058, 0.6501, 0.6902], ["O", 0.3867, 0.6799, 0.9195], ["O", 0.8659, 0.8197, 0.5048], ["Al", 0.0257, 0.1101, 0.7466], ["O", 0.7487, 0.9407, 0.8637], ["O", 0.0275, 0.7165, 0.8207], ["O", 0.037, 0.2446, 0.952], ["Be", 0.2193, 0.1124, 0.5566], ["O", 0.0856, 0.8347, 0.6117], ["Be", 0.1429, 0.1552, 0.8432], ["O", 0.9005, 0.3877, 0.7777], ["O", 0.4276, 0.3497, 0.8097], ["O", 0.2521, 0.3812, 0.7508], ["Be", 0.7556, 0.7777, 0.9691], ["O", 0.8651, 0.387, 0.9926], ["O", 0.8917, 0.7608, 0.8786], ["O", 0.6739, 0.3189, 0.7586], ["O", 0.1223, 0.7857, 0.5281], ["O", 0.6597, 0.6951, 0.9837], ["O", 0.8438, 0.8335, 0.8016], ["O", 0.0037, 0.9594, 0.5474], ["Be", 0.8142, 0.3812, 0.9473], ["Be", 0.6336, 0.1972, 0.7523], ["O", 0.4332, 0.8323, 0.6568], ["Al", 0.0255, 0.1483, 0.6133], ["Be", 0.5756, 0.0426, 0.6054], ["O", 0.5085, 0.4872, 0.9235], ["Be", 0.331, 0.4715, 0.5322], ["O", 0.2233, 0.9825, 0.5601], ["Be", 0.3471, 0.9355, 0.5509], ["Be", 0.6318, 0.5273, 0.9108], ["Be", 0.9593, 0.1645, 0.8394], ["Be", 0.0855, 0.9575, 0.8177], ["Be", 0.7588, 0.7933, 0.6974], ["Be", 0.6492, 0.9994, 0.7389], ["O", 0.5258, 0.27, 0.5566], ["Be", 0.7283, 0.538, 0.8332], ["O", 0.5091, 0.6133, 0.6716], ["O", 0.2156, 0.4354, 0.6515], ["O", 0.5574, 0.8352, 0.8934], ["O", 0.6356, 0.7958, 0.8093], ["O", 0.7273, 0.5079, 0.7357], ["O", 0.5687, 0.1752, 0.794], ["Al", 0.1687, 0.3606, 0.7001], ["O", 0.3433, 0.9136, 0.8876], ["Be", 0.5556, 0.1846, 0.8957], ["Be", 0.4066, 0.6545, 0.793], ["O", 0.746, 0.1998, 0.646], ["Be", 0.4078, 0.6969, 0.6569], ["Be", 0.134, 0.7411, 0.9402], ["O", 0.895, 0.6095, 0.7115], ["Be", 0.9349, 0.4568, 0.8161], ["Be", 0.7507, 0.7437, 0.7888], ["O", 0.8859, 0.4501, 0.5211], ["O", 0.7381, 0.8786, 0.9366], ["Be", 0.5662, 0.8709, 0.6723], ["Al", 0.4255, 0.8234, 0.9192], ["O", 0.8295, 0.1768, 0.8443], ["O", 0.2443, 0.4204, 0.5661], ["Be", 0.725, 0.9042, 0.8154], ["Be", 0.4083, 0.5597, 0.9381], ["Be", 0.0246, 0.6007, 0.7086], ["Al", 0.5742, 0.724, 0.8543], ["O", 0.0702, 0.5525, 0.524], ["O", 0.4444, 0.002, 0.5911], ["Be", 0.6306, 0.1805, 0.5406], ["Be", 0.6665, 0.486, 0.6148], ["O", 0.9528, 0.9713, 0.7453], ["Be", 0.0274, 0.7724, 0.8679], ["O", 0.4338, 0.9886, 0.8087], ["Be", 0.1858, 0.7251, 0.702], ["O", 0.1041, 0.6863, 0.8969], ["O", 0.8334, 0.448, 0.8505], ["O", 0.4845, 0.6959, 0.7564], ["Be", 0.4417, 0.9363, 0.762], ["Be", 0.4956, 0.28, 0.614], ["O", 0.0395, 0.0922, 0.809], ["Al", 0.1944, 0.9374, 0.8917], ["O", 0.1923, 0.8575, 0.6876], ["O", 0.3058, 0.4885, 0.9523], ["O", 0.3644, 0.6141, 0.6152], ["Be", 0.1801, 0.2896, 0.7755], ["Be", 0.0747, 0.3092, 0.9094], ["O", 0.5278, 0.1633, 0.6389], ["O", 0.1646, 0.0635, 0.7314], ["Al", 0.8712, 0.2491, 0.6712], ["Be", 0.0949, 0.7627, 0.783], ["O", 0.71, 0.6791, 0.5328], ["Al", 0.3485, 0.2698, 0.8466], ["O", 0.1252, 0.6734, 0.7464], ["Be", 0.2581, 0.4424, 0.9061], ["O", 0.362, 0.2377, 0.6054], ["Be", 0.7387, 0.8901, 0.6379], ["O", 0.2989, 0.6062, 0.533], ["Be", 0.7702, 0.1346, 0.6029], ["Be", 0.3323, 0.911, 0.6858], ["O", 0.1447, 0.1971, 0.5831], ["O", 0.511, 0.2551, 0.9406], ["O", 0.4278, 0.8554, 0.9752], ["Al", 0.1665, 0.5311, 0.7689], ["O", 0.0918, 0.0387, 0.6467], ["O", 0.1443, 0.884, 0.7831], ["O", 0.9372, 0.6632, 0.5679], ["O", 0.074, 0.473, 0.7229], ["O", 0.0729, 0.498, 0.8163], ["Be", 0.5897, 0.778, 0.7557], ["O", 0.6683, 0.0946, 0.5762], ["O", 0.434, 0.6861, 0.8391], ["O", 0.8115, 0.8719, 0.5928], ["Be", 0.8879, 0.0029, 0.7031], ["Be", 0.0677, 0.6785, 0.5494], ["O", 0.6323, 0.075, 0.9049], ["Al", 0.2265, 0.3118, 0.6118], ["O", 0.2048, 0.2418, 0.6682], ["O", 0.7282, 0.4759, 0.9387], ["Be", 0.0776, 0.7102, 0.6228], ["Al", 0.8238, 0.759, 0.5561], ["Be", 0.6409, 0.6432, 0.6496], ["O", 0.6575, 0.611, 0.8729], ["O", 0.9823, 0.2745, 0.6364], ["O", 0.7201, 0.7354, 0.7399], ["Al", 0.7802, 0.3155, 0.866], ["O", 0.3417, 0.3397, 0.8958], ["O", 0.8644, 0.374, 0.7023], ["O", 0.0729, 0.2672, 0.7447], ["Be", 0.8962, 0.7255, 0.8274], ["O", 0.5926, 0.6102, 0.6008], ["Be", 0.344, 0.6799, 0.5721], ["Be", 0.9761, 0.3759, 0.7377], ["O", 0.3627, 0.4039, 0.4914], ["O", 0.1003, 0.6539, 0.6677], ["Be", 0.1183, 0.8981, 0.5663], ["Be", 0.8141, 0.8505, 0.8933], ["Al", 0.7723, 0.0819, 0.8836], ["Be", 0.4004, 0.2272, 0.5564], ["O", 0.7005, 0.4445, 0.5688], ["O", 0.8382, 0.2832, 0.9168], ["O", 0.3121, 0.1717, 0.5275], ["Be", 0.7994, 0.6137, 0.748], ["O", 0.2245, 0.0625, 0.8617], ["O", 0.7338, 0.9883, 0.7762], ["Be", 0.3813, 0.4256, 0.7708], ["O", 0.8808, 0.0701, 0.9237], ["O", 0.1118, 0.6767, 0.9833]]}, "definitions": "The barrier for holes is the channel's valence edge less the insulator's, and that for electrons is the insulator's conduction edge less the channel's. By our own rule, the glass's valence edge passes over one filled level for every 20 anions, which in oxides usually puts it 0.2 to 0.7 eV under the highest, and with nitrogen can put it further. Its conduction edge passes over up to as many empty levels that are spread over fewer than ten atoms.", "run_times": ["r²SCAN and HSE06 on the channel's crystal in our DFT code (8 atoms): 279 s on 16 vCPUs (AMD EPYC).", "melt, quench and vibrations of the glass with PET-MAD, 6 runs (147 atoms): 2,526 to 6,368 s each on 4 vCPUs (AMD EPYC).", "r²SCAN relaxation of the glass in our DFT code, 6 runs (147 atoms): 114 to 233 s each on 16 vCPUs (AMD EPYC).", "levels of the glass in our DFT code, once with HSE06 and twice with dielectric-dependent PBE0, 6 runs (147 atoms): 139 to 283 s each on 16 vCPUs (AMD EPYC, Intel Xeon).", "melt and quench of the insulator on the channel with PET-MAD, 10 runs (289 atoms): 816 to 2,009 s each on 16 vCPUs (AMD EPYC, Intel Xeon).", "r²SCAN relaxation of the stack in our DFT code, 10 runs (289 atoms): 295 to 456 s each on 16 vCPUs (Intel Xeon)."]}